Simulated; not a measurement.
{"formula": "C12H13N3O", "space_group": "P-1", "property": "effective masses", "method": {"name": "r²SCAN+rVV10 without spin–orbit coupling or phonons, as the bare bands' conductivity masses, averaged over each edge's carriers at 300 K", "program": "The DFT code and BoltzTraP2 26.3.1"}, "notes": ["A carrier's mass is the harmonic mean over directions.", "The distance to the next band is the least at one k-point, among the states within 0.1 eV of the edge.", "Values are capped at 50 mₑ. A heavier mass is only rough, and the interpolation's noise can make it far too light.", "Coordinates of k are in the reciprocal axes of the conventional cell.", "The remaining notes are on the crystal's structure and ground state.", "In a crystal of molecules, the gap in r²SCAN+rVV10 was typically 35 to 45% narrower than by G₀W₀ in our tests."], "values": {"electron_mass_mₑ": 12, "electron_masses_by_direction_mₑ": {"at 16° from the normal to the ab plane": 5.4, "at 9° from b": 16, "at 5° from the normal to the bc plane": "over 50"}, "electron_density_of_states_mass_mₑ": 12, "effective_density_of_conduction_states_at_300_K_per_cm3": 1e+21, "conduction_bottom_at": "zone-boundary point k = (0.5, 0, 0)", "distance_to_the_next_conduction_band_eV": 0.14, "hole_mass_mₑ": 9.2, "hole_masses_by_direction_mₑ": {"at 2° from c": 4.1, "at 20° from [111]": 13, "at 17° from [1−10]": "over 50"}, "hole_density_of_states_mass_mₑ": 10, "effective_density_of_valence_states_at_300_K_per_cm3": 8.1e+20, "valence_top_at": "zone-boundary point k = (0.5, 0.5, −0.5)", "distance_to_the_next_valence_band_eV": 0.05}, "structure": {"cell": {"a": 6.671, "b": 9.287, "c": 9.562, "alpha": 113.83, "beta": 105.97, "gamma": 90.15}, "sites": [["C", "2i", 0.054, 0.3275, 0.0806], ["C", "2i", 0.058, 0.0287, 0.3194], ["C", "2i", 0.0442, 0.7179, 0.535], ["C", "2i", 0.0617, 0.7686, 0.0938], ["C", "2i", 0.0812, 0.857, 0.6744], ["C", "2i", 0.1315, 0.302, 0.5938], ["C", "2i", 0.199, 0.0436, 0.9133], ["C", "2i", 0.2308, 0.0457, 0.4466], ["C", "2i", 0.2668, 0.1865, 0.5854], ["C", "2i", 0.2865, 0.3066, 0.1286], ["C", "2i", 0.3787, 0.3808, 0.3097], ["C", "2i", 0.4086, 0.3812, 0.0558], ["H", "2i", 0.0381, 0.4523, 0.1091], ["H", "2i", 0.0279, 0.7097, 0.8521], ["H", "2i", 0.1645, 0.4108, 0.7028], ["H", "2i", 0.1462, 0.6262, 0.5268], ["H", "2i", 0.2943, 0.3296, 0.3651], ["H", "2i", 0.3313, 0.9535, 0.4384], ["H", "2i", 0.343, 0.331, 0.9254], ["H", "2i", 0.3724, 0.5086, 0.3561], ["H", "2i", 0.4036, 0.2058, 0.6867], ["H", "2i", 0.4019, 0.5086, 0.103], ["H", "2i", 0.4509, 0.1093, 0.1092], ["H", "2i", 0.4277, 0.6413, 0.9162], ["H", "2i", 0.4568, 0.638, 0.6573], ["O", "2i", 0.2167, 0.7334, 0.1691], ["N", "2i", 0.0199, 0.0923, 0.8359], ["N", "2i", 0.2411, 0.9059, 0.8201], ["N", "2i", 0.3021, 0.1345, 0.0681]], "relaxed_in": "r²SCAN+rVV10", "starting_structure": "a measured one from the Crystallography Open Database"}, "ground_state": {"method": "r²SCAN+rVV10", "program": "dft", "energy_above_hull_meV_per_atom": 144, "magnetic_order": "none"}, "notes_on_the_results": {"notes": ["Electrons, whose edge lies at the zone-boundary point k = (0.5, 0, 0): 5.43 mₑ at 16° from the normal to the ab plane, 15.9 at 9° from b and 97 at 5° from the normal to the bc plane, with a harmonic mean of 11.7. Their density-of-states mass, with all bands and valleys, is 12.0 mₑ. At the edge's own wavevector, the next band lies 0.26 eV higher. Among the states within 0.1 eV of the edge, that vertical distance falls to about 0.14 eV.", "Holes, whose edge lies at the zone-boundary point k = (0.5, 0.5, −0.5): 4.08 mₑ at 2° from c, 13.4 at 20° from [111] and 230 at 17° from [1−10], with a harmonic mean of 9.24. Their density-of-states mass, with all bands and valleys, is 10.1 mₑ. At the edge's own wavevector, the next band lies 0.24 eV lower. Among the states within 0.1 eV of the edge, that vertical distance falls to about 0.05 eV.", "The remaining notes are on the crystal's structure and ground state.", "Its volume ends 7% smaller than in the measured structure from which it began. The calculation leaves out thermal and zero-point expansion."], "on_the_method": {"known_error": "We have no test on crystals of molecules or on bands as narrow as its electrons' and holes', whose masses depend strongly on the functional, and whose real carriers often hop as small polarons."}}, "run_times": {"this_property": ["r²SCAN+rVV10 single point with band energies, 6 runs (58 atoms, 24 k-points): from 7 s (bands at 2 k-points) to 47 s (bands at 296 k-points) on 16 vCPUs (AMD EPYC), summing to 2.6 min.", "BoltzTraP2, band interpolation and Boltzmann transport (58 atoms, 4 bands, 422 irreducible k-points): 5 s on 4 vCPUs (AMD EPYC).", "Together these used 42 vCPU-minutes."]}}